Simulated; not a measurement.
{"formula": "La2Pt3AgGa4", "space_group": "P-4m2", "property": "optical response and colour of a metal", "method": {"name": "r²SCAN", "program": "dft", "known_error": "In our tests on 21 metals, its reflectance near 633 nm missed the measured one by 4 percentage points in the median, but by 19 to 28 in copper, TiN and AuAl₂, and in an earlier test by 38 in VN."}, "notes": ["The spectrum is that of independent particles, without local fields or spin–orbit coupling. The free electrons' damping isn't calculated, but taken as 0.1 eV. The transitions between bands are smeared by 0.1 eV, and their lifetimes, which would smooth peaks and dips, are left out.", "A reflectance is a flat surface's at normal incidence, and the colour is that of its mirror reflection in daylight. They and ε are means over polarisations. The film is free-standing and has that mean ε, and the sunlight is AM1.5G. The sphere is far smaller than the wavelength, and a value for a range is a mean over photon energy.", "r²SCAN misplaces the f levels of La, so the transitions from or to them are unreliable.", "The lowest plasmon is taken as the first energy at which ε₁ rises through zero with an ε₂ under 2, or under 5 if that zero is sharp. The strongest peak of energy loss can lie far higher. Over 8 eV ε₁ often grazes zero, so the plasmon can be many eV wide, and another zero could have counted. Its energy hasn't been tested against measurement."], "values": {"unscreened_plasma_energy_of_free_electrons_eV": 4.25, "least_unscreened_plasma_energy_over_polarisations_eV": 2.59, "polarisation_of_plasmon_and_onset": "across c", "lowest_plasmon_eV": 13.22, "interband_onset_eV": null, "reflectance_percent": {"450 nm": 51, "550 nm": 53, "633 nm": 61, "650 nm": 63}, "permittivity_at_633_nm": {"ε1": -7.4, "ε2": 13}, "interband_ε2": {"0.5 eV": 97, "0.75 eV": 58, "1 eV": 39, "1.25 eV": 29, "1.5 eV": 20, "2 eV": 12, "3 eV": 7.0, "5 eV": 7.3}, "plasmonic_quality_−ε1/ε2_at_633_nm": 0.57, "colour_CIELAB": {"L*": 79, "a*": 3, "b*": 5, "C*": 5}, "sunlight_absorbed_by_an_opaque_piece_percent": 37, "daylight_through_a_10_nm_film_percent": 34, "width_of_hyperbolic_range_eV": 0.0, "absorption_of_a_small_sphere_in_water_um2_per_um3": {"400 to 700 nm": 25, "700 to 1350 nm": 5.2}, "mean_interband_ε2_from_800_to_2500_nm": 44}, "structure": {"cell": {"a": 4.373, "c": 10.4}, "sites": [["La", "2g", 0, 0.5, 0.2584], ["Pt", "1a", 0, 0, 0], ["Pt", "2g", 0, 0.5, 0.6286], ["Ag", "1b", 0.5, 0.5, 0], ["Ga", "1c", 0.5, 0.5, 0.5], ["Ga", "1d", 0, 0, 0.5], ["Ga", "2g", 0, 0.5, 0.8677]], "relaxed_in": "r²SCAN", "starting_structure": "a calculated one from the Alexandria database"}, "ground_state": {"method": "r²SCAN", "program": "dft", "energy_above_hull_meV_per_atom": 18, "magnetic_order": "none"}, "notes_on_the_results": {"notes": ["The free electrons' plasma energy is 4.25 eV (4.9 across c and 2.6 along c). The plasmon is given for light polarised across c, where the crystal conducts best. That polarisation's ε₁ first rises through zero at 3.19 eV, but with an ε₂ of 7.4 that is too damped to count as a plasmon. The lowest zero that is sharp, or has little loss, is the plasmon at 13.22 eV.", "For light polarised across c, the ε₂ of the transitions between bands is already over 1 at 0.3 eV, the lowest energy that is looked at, so no onset is given. A clear window, in which it stays under 1 just above the plasmon, is looked for only where the plasmon lies under 5 eV.", "At 633 nm, by axis, ε is −5.9 + 14i across c and −10 + 11i along c. Depending on the polarisation, it reflects 58% across c and 68% along c, a contrast of 10 points.", "Between 0.5 and 5 eV, a small sphere of it in water absorbs with its most prominent peak at 2.96 eV, where its cross-section for each volume is 40 μm² per μm³ and ε is −2.4 + 7.0i for the polarisation that absorbs most. By 5 eV that cross-section has risen further, to 63. The sphere's plasmon needs ε₁ near −3.5 and a small ε₂.", "From 7.08 eV to 7.44 eV, ε₁ is negative for one polarisation and positive for another, and that is the widest of several such stretches. But to count as hyperbolic it has to be larger in size than ε₂ in both, and no such range is 0.05 eV wide. Within that stretch it comes nearest at 7.24 eV, where ε is 0.43 + 5.1i across c and −0.87 + 4.9i along c."]}, "run_times": {"this_property": ["r²SCAN single point with independent-particle optics (10 atoms, 294 k-points, 147-point k-mesh for the optics, 175 bands, k·p interpolation between the k-points): 1.8 min on 4 vCPUs (AMD EPYC)."]}}